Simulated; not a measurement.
{"formula": "Ag3AuSn6", "space_group": "P2_1/c", "property": "plasma frequency and Fermi velocity", "method": {"name": "r²SCAN", "program": "The DFT code and BoltzTraP2 26.3.1", "known_error": "In our tests on 28 metals, its plasma frequencies missed the measured ones by 13% in the median and were mostly too high, most of all in the magnets Fe and FeSn, at 1.7 and 2.6 times the measured."}, "notes": ["BoltzTraP2 interpolated the bands from 6664 irreducible k-points. The sums over the Fermi surface are at 300 K, without spin–orbit coupling. The plasma frequency is Drude's, unscreened. All electrons are taken to have one mean free path λ, which isn't calculated. Correlations that make electrons heavier are left out.", "The remaining notes are on the crystal's structure and ground state.", "r²SCAN puts grey tin, the reference for Sn, about 0.1 eV per atom too far below white tin, the metal (against the real difference in Mehl et al., arXiv:2010.07168). So a metal's formation energy can be about 0.1 eV too high for each Sn atom, as our fit to measured intermetallics also finds, with a wide scatter. That changes its energy above the hull only where elemental Sn is a competing phase."], "structure": {"cell": {"a": 7.361, "b": 6.639, "c": 12.08, "beta": 126.72}, "sites": [["Ag", "2a", 0, 0, 0], ["Ag", "4e", 0.2817, 0.2284, 0.7494], ["Au", "2d", 0.5, 0, 0.5], ["Sn", "4e", 0.0817, 0.5986, 0.7533], ["Sn", "4e", 0.2332, 0.6173, 0.0899], ["Sn", "4e", 0.4395, 0.1225, 0.0843]], "relaxed_in": "r²SCAN", "starting_structure": "a calculated one from the Alexandria database"}, "values": {"plasma_frequency_eV": 4.68, "rms_fermi_velocity_1e5_m_per_s": 6.68, "resistivity_times_mean_free_path_1e-16_ohm_m2": 16.1, "lowest_plasma_frequency_eV": 4.48, "highest_plasma_frequency_eV": 4.94, "resistivity_times_mean_free_path_along_best_axis_1e-16_ohm_m2": 14.2, "resistivity_times_mean_free_path_along_worst_axis_1e-16_ohm_m2": 17.8}, "ground_state": {"method": "r²SCAN", "program": "dft", "energy_above_hull_meV_per_atom": 111, "magnetic_order": "none"}, "notes_on_the_results": {"notes": ["The plasma frequency is 4.94 eV at 5° from a, 4.62 at 5° from the normal to the ab plane and 4.48 along b, with a root mean square of 4.68. On their own k-mesh, these sums have 0.44 states per eV and atom at the Fermi level.", "The resistivity times λ is 14.2 × 10⁻¹⁶ Ω m² at 3° from a, 16.7 at 3° from the normal to the ab plane and 17.8 along b, with a harmonic mean of 16.1."]}, "run_times": {"this_property": ["r²SCAN single point with band energies, 24 runs (20 atoms, 96 k-points): from 30 s (bands at 53 k-points) to 3.3 min (bands at 612 k-points) on 16 vCPUs, summing to 43 min.", "BoltzTraP2, band interpolation and Boltzmann transport, 5 runs (20 atoms): from 4 s (9 bands, 53 irreducible k-points) to 33 s (10 bands, 2,445 irreducible k-points) on 4 vCPUs (Intel Xeon), summing to 63 s.", "BoltzTraP2, band interpolation and Boltzmann transport (20 atoms, 11 bands, 6,664 irreducible k-points): 2.1 min on 32 vCPUs (AMD EPYC).", "Together these used 13 vCPU-hours."]}}